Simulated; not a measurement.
{"series": "Core levels after a step on hydroxylated monoclinic HfO₂(-111), with 2.3 terminal OH and 2.3 bridging OH per nm²: Hf(C₅H₅)₂L₂ binds at O–H and loses L as HL", "what_changes": "the ligand L", "about": "These values are gathered from the members' own records, and the series may have further members that aren't given here. A pair of members is compared in the methods that have both. The methods disagree on it if two put it in opposite orders, each by more than any stated margin, and it's otherwise too close to tell if one is within that margin. Signs are counted likewise. A percentage is null where the mean size is within the margin. Agreement between methods doesn't show that they're right.", "quantities": [{"quantity": "Hf 4f7/2 binding energy from the clean face's vacuum level, in eV", "methods_and_checks": ["Plane-wave PAW DFT in VASP 6.6.1, as the difference of total energies with and without a core hole, corrected on a surface for the hole's periodic images. Each functional takes the same structure, which r²SCAN+rVV10 in our DFT code relaxed, mostly from a learned potential's proposal. Each element's binding energies are tied to one measured line, so the functionals' agreement on their size shows little, and it's their changes between members that test them. The runs have a frozen core, and on our test molecules r²SCAN's 2p shifts of Al, Si, P and S were on average 6 to 7% larger than all-electron PySCF's, by up to 0.6 eV, and some metals' were off by as large a share or more. A small shift whose initial- and final-state parts nearly cancel can be off by a larger one. A member with unlike atoms of an element gives the sort that its note names. Unless the quantity names an element, that atom can be of another element from one member to the next, as the one that binds comes first. Outside metals each face has its own zero, its vacuum level, so a change of binding energy between faces includes that of their potentials, and spectra wouldn't show it as it stands. Members can differ in their site and coverage, and their own records have the known errors."], "members": [{"member": "Cl", "note": "4f7/2 of Hf in C10H10ClHf, bonded to 10 C and Cl, and to O of the surface; its own record has a doubt; its sort is unchecked against measurements", "r²SCAN": 21.43, "HSE06": 21.33, "PBEsol": 21.13}, {"member": "Me", "note": "4f7/2 of Hf in C11H13Hf, bonded to 11 C, and to O of the surface; its sort is unchecked against measurements", "r²SCAN": 20.67, "HSE06": 20.54, "PBEsol": 20.41}], "agreement": {"margin": 0.1, "all methods": {"on_each_member's_sign": {"agree": 2, "disagree": 0}, "on_each_pair's_order": {"agree": 1, "disagree": 0}}, "HSE06 against r²SCAN": {"on_each_member's_sign": {"agree": 2, "disagree": 0}, "on_each_pair's_order": {"agree": 1, "disagree": 0}, "mean_difference": -0.115, "mean_absolute_difference_as_percent_of_the_mean_size": 0.5, "mean_absolute_difference_in_changes_between_members_as_percent_of_their_mean_size": 3.9}, "PBEsol against r²SCAN": {"on_each_member's_sign": {"agree": 2, "disagree": 0}, "on_each_pair's_order": {"agree": 1, "disagree": 0}, "mean_difference": -0.28, "mean_absolute_difference_as_percent_of_the_mean_size": 1.3, "mean_absolute_difference_in_changes_between_members_as_percent_of_their_mean_size": 5.3}}}, {"quantity": "C 1s binding energy from the clean face's vacuum level, in eV", "methods_and_checks": ["Plane-wave PAW DFT in VASP 6.6.1, as the difference of total energies with and without a core hole, corrected on a surface for the hole's periodic images. Each functional takes the same structure, which r²SCAN+rVV10 in our DFT code relaxed, mostly from a learned potential's proposal. Each element's binding energies are tied to one measured line, so the functionals' agreement on their size shows little, and it's their changes between members that test them. The runs have a frozen core, and on our test molecules r²SCAN's 2p shifts of Al, Si, P and S were on average 6 to 7% larger than all-electron PySCF's, by up to 0.6 eV, and some metals' were off by as large a share or more. A small shift whose initial- and final-state parts nearly cancel can be off by a larger one. A member with unlike atoms of an element gives the sort that its note names. Unless the quantity names an element, that atom can be of another element from one member to the next, as the one that binds comes first. Outside metals each face has its own zero, its vacuum level, so a change of binding energy between faces includes that of their potentials, and spectra wouldn't show it as it stands. Members can differ in their site and coverage, and their own records have the known errors."], "members": [{"member": "Cl", "note": "1s of C in C10H10ClHf, bonded to H, 2 C and Hf; its own record has a doubt; its sort is unchecked against measurements", "r²SCAN": 289.94, "HSE06": 290.04, "PBEsol": 289.97}, {"member": "Me", "note": "1s of C in C11H13Hf, bonded to 3 H and Hf; its sort is unchecked against measurements", "r²SCAN": 288.12, "HSE06": 288.18, "PBEsol": 288.19}], "agreement": {"margin": 0.1, "all methods": {"on_each_member's_sign": {"agree": 2, "disagree": 0}, "on_each_pair's_order": {"agree": 1, "disagree": 0}}, "HSE06 against r²SCAN": {"on_each_member's_sign": {"agree": 2, "disagree": 0}, "on_each_pair's_order": {"agree": 1, "disagree": 0}, "mean_difference": 0.08, "mean_absolute_difference_as_percent_of_the_mean_size": 0.0, "mean_absolute_difference_in_changes_between_members_as_percent_of_their_mean_size": 2.2}, "PBEsol against r²SCAN": {"on_each_member's_sign": {"agree": 2, "disagree": 0}, "on_each_pair's_order": {"agree": 1, "disagree": 0}, "mean_difference": 0.05, "mean_absolute_difference_as_percent_of_the_mean_size": 0.0, "mean_absolute_difference_in_changes_between_members_as_percent_of_their_mean_size": 2.2}}}, {"quantity": "shift from the substrate's own line, of a surface atom that the species has changed, in eV", "methods_and_checks": ["Plane-wave PAW DFT in VASP 6.6.1, as the difference of total energies with and without a core hole, corrected on a surface for the hole's periodic images. Each functional takes the same structure, which r²SCAN+rVV10 in our DFT code relaxed, mostly from a learned potential's proposal. Each element's binding energies are tied to one measured line, so the functionals' agreement on their size shows little, and it's their changes between members that test them. The runs have a frozen core, and on our test molecules r²SCAN's 2p shifts of Al, Si, P and S were on average 6 to 7% larger than all-electron PySCF's, by up to 0.6 eV, and some metals' were off by as large a share or more. A small shift whose initial- and final-state parts nearly cancel can be off by a larger one. A member with unlike atoms of an element gives the sort that its note names. Unless the quantity names an element, that atom can be of another element from one member to the next, as the one that binds comes first. Outside metals each face has its own zero, its vacuum level, so a change of binding energy between faces includes that of their potentials, and spectra wouldn't show it as it stands. Members can differ in their site and coverage, and their own records have the known errors."], "members": [{"member": "Cl", "note": "4f7/2 of surface Hf bonded to 6 O, and to Cl of the species; its own record has a doubt; its sort is unchecked against measurements", "r²SCAN": 0.25, "HSE06": 0.28, "PBEsol": 0.23}, {"member": "Me", "note": "1s of surface O bonded to Hf, and to Hf of the species; its sort is unchecked against measurements", "r²SCAN": -0.6, "HSE06": -0.67, "PBEsol": -0.57}], "agreement": {"margin": 0.1, "all methods": {"on_each_member's_sign": {"agree": 2, "disagree": 0}, "on_each_pair's_order": {"agree": 1, "disagree": 0}}, "HSE06 against r²SCAN": {"on_each_member's_sign": {"agree": 2, "disagree": 0}, "on_each_pair's_order": {"agree": 1, "disagree": 0}, "mean_difference": -0.02, "mean_absolute_difference_as_percent_of_the_mean_size": 11.8, "mean_absolute_difference_in_changes_between_members_as_percent_of_their_mean_size": 11.8}, "PBEsol against r²SCAN": {"on_each_member's_sign": {"agree": 2, "disagree": 0}, "on_each_pair's_order": {"agree": 1, "disagree": 0}, "mean_difference": 0.005, "mean_absolute_difference_as_percent_of_the_mean_size": 5.9, "mean_absolute_difference_in_changes_between_members_as_percent_of_their_mean_size": 5.9}}}]}